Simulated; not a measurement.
{"what": "The passage of one Mg atom through graphene with a divacancy.", "series": ["Metals through graphene with a divacancy (the metal changes)", "Mg through openings in graphene (the opening changes)", "Mg through sheets with a divacancy (the sheet changes)"], "method": "Plane-wave PAW DFT in our DFT code, with a smooth cutoff about 390 eV, Gaussian smearing of 0.05 eV, a dipole correction and a search for lower electronic states at each minimum and top. Structures, and every value that names no other method, are from r²SCAN+rVV10 on a shifted 2×2 k-mesh, at its own lattice constant. The values of HSE06+rVV10, rev-vdW-DF2, RPBE are single points at those structures, and not their own minima or saddles. HSE06's rVV10 has our DFT code's own fitted damping. RPBE has no dispersion. Each value under energies includes the change that r²SCAN+rVV10 gave on a shifted 4×4 k-mesh. The periodic cell is neutral, with one guest, and the sheet free-standing, with no substrate, metal film or field. Energies are static, with no zero-point or thermal terms, and with collinear spin and no spin–orbit coupling.", "search": "The learned potential PET-MAD-S 1.6 proposed the structures: it dropped the atom on up to ten spots of each face (or of one, where they're alike) and put it at 16 random places in the sheet, all within 2.5 Å of the defect's middle, and relaxed 2 ways through, of which 1 had its minima relaxed in DFT. The minima and tops given here were then relaxed in r²SCAN+rVV10, with every atom free and the cell fixed, the tops by a climbing elastic band. The atom was also dropped into the widest channel in r²SCAN+rVV10 itself. The path is the lowest over all those hops, which may be joined through copies by symmetry. Hops that looked far lower than the highest weren't climbed. No path was tried on which the atom stays behind in place of one of the sheet's, so a lower route may exist.", "lab_check": "The barriers are unchecked, as we found no measured one for a metal's passage through a known opening. Against related measurements, mostly on supported sheets or bulk crystals, r²SCAN+rVV10 missed two of our marks. Taking a top under the free atom's energy plus 0.3 eV as passable, it gave 4 of 5 reported outcomes (3 of them inferred with DFT's help), but not the only one that was blocked, Au at bilayer silica. For K on graphene it gave a binding 46% (0.46 eV) stronger, and a height just over 7% lower, than those on graphite, against marks of 25% and 7%. It met our marks on 6 bond lengths in graphene's holes (1.2% off on average; 4 are EXAFS fits of N-doped carbon powders) and on adatoms' sites and magnetism (5 of 6 right, but not Co's site).", "known_errors": "The search can miss a lower path or minimum. A second one, with other random starts and twice the effort, moved 5 of 58 random cases' barriers by over 0.1 eV: one down by 0.4 eV (53%), and four up by 8 to 14%. Another learned potential led DFT to a barrier over 0.1 eV lower in 2 of 27 (by 4 to 5%), and to such a deeper minimum in 1 of 28 (by 7% of its binding). Cells about twice as large moved 10 barriers by 0.05 eV on average (1.5% of their mean, but 45% of the smallest), and their binding energies by up to 7%, though the cases that depend most on the k-mesh weren't among them. In 4 cases VASP, on the same structures, differed by up to 0.02 eV in the barrier (at most 8%) and up to 0.13 eV in the binding energy (29% of that one).", "definitions": "A minimum counts if the guest has pulled none of the sheet's atoms from its place and lies within 3.3 Å of the defect's axis, or else only where no other was found. A landing is the lowest such one that an atom dropped from that side relaxed into, which can lie within the sheet, or at which the proposed paths stopped at over 0.5 Å from the middle on that side, if the way from there has the same top. A barrier is the path's top over that landing, so it leaves out the energy to get away again afterwards. The binding energy is the free atom's and the empty sheet's, less that of the deepest minimum that counts, which needn't lie on the path. A height is over the sheet's middle plane, as that lies about the atom. The solid metal is hcp Mg.", "empty_sheet": {"cell": "C70", "unstrained_lattice_constant_A": 2.455, "faces_are_alike": true, "widest_straight_channel_radius_to_the_nuclei_A": 1.77, "buckling_A": 0.01, "cell_moment_muB": {"r²SCAN+rVV10": 0.0, "HSE06+rVV10": 0.0, "rev-vdW-DF2": 0.0, "RPBE": 0.0}, "work_function_of_the_upper_face_eV": 4.47, "about": "This is the lowest form that was found from starts near the plain cut. One whose atoms have hopped to other sites could be lower.", "largest_move_as_the_opening_relaxed_A": 0.34}, "free_atom_moment_muB": {"r²SCAN+rVV10": 0.0, "HSE06+rVV10": 0.0, "rev-vdW-DF2": 0.0, "RPBE": 0.0}, "outcome": "A trap lies on the path, out of which the atom has to climb about 0.9 eV in r²SCAN+rVV10, more than the barrier from above. In r²SCAN+rVV10 the opening holds the atom 1.8 eV more tightly than the perfect sheet does, so getting away costs more than passing.", "energies": {"barrier_from_above_eV": {"r²SCAN+rVV10": 0.14, "HSE06+rVV10": 0.29, "rev-vdW-DF2": 0.25, "RPBE": 0.32}, "binding_energy_eV": {"r²SCAN+rVV10": 1.98, "HSE06+rVV10": 1.72, "rev-vdW-DF2": 1.09, "RPBE": 0.47}, "top_over_the_free_atom_eV": {"r²SCAN+rVV10": -1.07, "HSE06+rVV10": -0.82, "rev-vdW-DF2": -0.62, "RPBE": -0.15}, "top_over_the_deepest_minimum_eV": {"r²SCAN+rVV10": 0.91, "HSE06+rVV10": 0.9, "rev-vdW-DF2": 0.47, "RPBE": 0.32}, "deepest_minimum_over_the_solid_metal_eV": {"r²SCAN+rVV10": -0.17}, "top_over_the_solid_metal_eV": {"r²SCAN+rVV10": 0.74}, "deepest_minimum_over_an_adatom_on_the_perfect_sheet_eV": {"r²SCAN+rVV10": -1.84, "HSE06+rVV10": -1.54, "rev-vdW-DF2": -0.94, "RPBE": -0.52}, "top_over_an_adatom_on_the_perfect_sheet_eV": {"r²SCAN+rVV10": -0.93, "HSE06+rVV10": -0.65, "rev-vdW-DF2": -0.46, "RPBE": -0.2}}, "agreement": {"barrier_from_above": "The 4 functionals span 0.18 eV (129% of r²SCAN+rVV10's value), and agree on the sign.", "binding_energy": "The 4 functionals span 1.51 eV (76% of r²SCAN+rVV10's value), and agree on the sign.", "top_over_the_free_atom": "The 4 functionals span 0.92 eV (86% of r²SCAN+rVV10's value), and agree on the sign."}, "landing_from_above": {"height_A": 1.55, "nearest_neighbours_A": {"C": [2.33, 2.33, 2.33, 2.33]}, "guest_hirshfeld_moment_muB": 0.31, "guest_bader_charge_e": 1.3, "largest_move_of_a_sheet_atom_A": 0.11, "cell_moment_muB": {"r²SCAN+rVV10": 0.0, "HSE06+rVV10": 0.0, "rev-vdW-DF2": 0.0, "RPBE": 0.0}, "work_function_of_the_upper_face_eV": 3.86}, "deepest_minimum": {"height_A": 0.92, "nearest_neighbours_A": {"C": [2.11, 2.11, 2.12, 2.12]}, "guest_hirshfeld_moment_muB": 0.0, "guest_bader_charge_e": 1.65, "sheet_bonds_opened": ["C–C from 1.81 to 2.62 Å", "C–C from 1.81 to 2.62 Å"], "largest_move_of_a_sheet_atom_A": 0.54, "cell_moment_muB": {"r²SCAN+rVV10": 0.0, "HSE06+rVV10": 0.0, "rev-vdW-DF2": 0.0, "RPBE": 0.0}, "work_function_of_the_upper_face_eV": 3.94}, "top_of_the_path": {"height_A": 1.36, "nearest_neighbours_A": {"C": [2.19, 2.2, 2.31, 2.31]}, "guest_hirshfeld_moment_muB": 0.0, "guest_bader_charge_e": 1.47, "largest_move_of_a_sheet_atom_A": 0.23, "cell_moment_muB": {"r²SCAN+rVV10": 0.0, "HSE06+rVV10": 0.0, "rev-vdW-DF2": 0.0, "RPBE": 0.0}, "work_function_of_the_upper_face_eV": 3.7, "energy_of_bending_the_sheet_alone_eV": 0.9}, "path": {"about": "From above to below, in r²SCAN+rVV10, without the finer mesh. Energies count from the landing from above, and the images' include the smearing's entropy.", "steps": [{"minimum_eV": 0.0, "height_A": 1.55, "nearest_neighbours_A": {"C": [2.33, 2.33, 2.33, 2.33]}}, {"hop": "climbed", "top_eV": 0.14, "images_height_A": [1.55, 1.36, 1.03, 0.88, 0.92], "images_eV": [0.0, 0.14, -0.47, -0.73, -0.76], "images_cell_moment_muB": [0.0, 0.0, 0.0, 0.0, 0.0]}, {"minimum_eV": -0.76, "height_A": 0.92, "nearest_neighbours_A": {"C": [2.11, 2.11, 2.12, 2.12]}}, {"hop": "climbed", "top_eV": -0.33, "images_height_A": [0.92, 0.83, -0.0, -0.84, -0.92], "images_eV": [-0.76, -0.7, -0.33, -0.71, -0.76], "images_cell_moment_muB": [0.0, 0.0, 0.0, 0.0, 0.0]}, {"minimum_eV": -0.76, "height_A": -0.92, "nearest_neighbours_A": {"C": [2.11, 2.11, 2.12, 2.12]}}, {"hop": "a copy of another by symmetry", "top_eV": 0.14, "images_height_A": [-0.92, -0.88, -1.03, -1.36, -1.55], "images_eV": [-0.76, -0.73, -0.47, 0.14, 0.0], "images_cell_moment_muB": [0.0, 0.0, 0.0, 0.0, 0.0]}, {"minimum_eV": 0.0, "height_A": -1.55, "nearest_neighbours_A": {"C": [2.33, 2.33, 2.33, 2.33]}}], "crosses_this_far_from_the_axis_A": 0.0}, "structures": {"about": "Cartesian positions in Å, from r²SCAN+rVV10, of the guest and of 24 of the sheet's atoms about its way.", "cell": [[14.728, 0.0, 0.0], [-7.364, 12.755, 0.0], [0.0, 0.0, 14.0]], "empty": ["C -1.94 2.46 0.00", "C -0.87 1.54 0.00", "C -1.89 3.87 0.00", "C 1.89 -3.87 0.01", "C 0.87 -1.54 0.00", "C 1.94 -2.46 0.00", "C 1.77 0.02 0.00", "C 3.10 -0.45 0.00", "C 0.43 2.20 0.00", "C 1.69 1.48 0.00", "C -0.64 4.52 0.00", "C 0.53 3.72 0.00", "C 3.20 -1.84 0.01", "C 4.29 0.30 0.00", "C 2.95 2.32 0.00", "C 4.23 1.71 0.00", "C -4.29 -0.30 0.00", "C -2.95 -2.32 0.00", "C -3.10 0.45 0.00", "C -1.77 -0.02 0.00", "C -3.20 1.84 0.00", "C -0.53 -3.72 0.00", "C -1.69 -1.48 0.00", "C -0.43 -2.20 0.00"], "landing_from_above": ["Mg 0.00 0.00 1.52", "C -1.94 2.45 0.05", "C -0.86 1.54 0.00", "C -1.88 3.87 0.04", "C 1.88 -3.87 0.04", "C 0.86 -1.54 0.01", "C 1.94 -2.46 0.06", "C 1.77 0.03 0.00", "C 3.10 -0.46 0.06", "C 0.47 2.23 -0.10", "C 1.70 1.52 -0.10", "C -0.64 4.53 -0.01", "C 0.54 3.73 -0.07", "C 3.19 -1.84 0.07", "C 4.29 0.30 0.04", "C 2.96 2.34 -0.07", "C 4.24 1.71 -0.01", "C -4.29 -0.30 0.04", "C -2.96 -2.34 -0.07", "C -3.10 0.46 0.05", "C -1.77 -0.03 0.00", "C -3.19 1.84 0.07", "C -0.54 -3.73 -0.07", "C -1.70 -1.52 -0.10", "C -0.47 -2.23 -0.10"], "deepest_minimum": ["Mg -0.01 -0.01 1.11", "C -1.83 2.50 0.20", "C -0.60 1.86 0.34", "C -1.84 3.91 0.06", "C 1.84 -3.91 0.04", "C 0.60 -1.86 0.29", "C 1.83 -2.49 0.17", "C 1.91 0.41 0.34", "C 3.08 -0.34 0.20", "C 0.61 2.51 0.17", "C 1.87 1.79 0.17", "C -0.61 4.62 0.00", "C 0.62 3.92 0.01", "C 3.07 -1.77 0.16", "C 4.31 0.36 0.06", "C 3.09 2.50 0.01", "C 4.31 1.78 0.00", "C -4.31 -0.36 0.03", "C -3.09 -2.50 -0.03", "C -3.08 0.34 0.17", "C -1.91 -0.41 0.29", "C -3.07 1.77 0.16", "C -0.62 -3.92 -0.02", "C -1.87 -1.79 0.12", "C -0.61 -2.51 0.12"], "top_of_the_path": ["Mg 0.05 0.07 1.36", "C -1.92 2.46 -0.02", "C -0.80 1.64 -0.11", "C -1.88 3.88 -0.01", "C 1.87 -3.88 0.08", "C 0.78 -1.63 0.19", "C 1.92 -2.46 0.13", "C 1.82 0.14 -0.12", "C 3.09 -0.43 -0.03", "C 0.50 2.31 -0.10", "C 1.75 1.59 -0.10", "C -0.63 4.55 -0.03", "C 0.56 3.78 -0.05", "C 3.16 -1.83 0.05", "C 4.30 0.32 -0.02", "C 3.00 2.38 -0.05", "C 4.26 1.73 -0.03", "C -4.29 -0.31 0.07", "C -2.99 -2.38 -0.05", "C -3.09 0.43 0.12", "C -1.80 -0.14 0.17", "C -3.17 1.82 0.05", "C -0.56 -3.78 -0.05", "C -1.74 -1.60 -0.04", "C -0.52 -2.31 -0.04"]}, "run_times": ["relaxation with r²SCAN+rVV10 in our DFT code (2 atoms): 4 s on 8 vCPUs (AMD EPYC).", "starting structures, relaxed by the learned potential PET-MAD-S 1.6 (70 atoms): 71 s on 4 vCPUs (AMD EPYC).", "r²SCAN+rVV10 relaxations in our DFT code, with searches for lower electronic states, 22 runs (70 to 71 atoms): 85 to 277 s each on 16 vCPUs (AMD EPYC).", "a search for resting places and paths, by the learned potential PET-MAD-S 1.6 (71 atoms): 362 s on 8 vCPUs (AMD EPYC).", "r²SCAN+rVV10 climbing elastic band in our DFT code, with a search for lower electronic states at its top, 2 runs (71 atoms): 416 to 1,112 s each on 16 vCPUs (AMD EPYC).", "single points in our DFT code, with searches for lower electronic states, by r²SCAN+rVV10, rev-vdW-DF2, RPBE, 5 runs (1 to 71 atoms): 50 to 547 s each on 16 vCPUs (AMD EPYC).", "HSE06+rVV10 single point in our DFT code, started from r²SCAN+rVV10's, with searches for lower electronic states, 5 runs (1 to 71 atoms): 14 to 30 s each on one H200.", "single points in our DFT code, with searches for lower electronic states, by r²SCAN+rVV10 (70 atoms): 161 s on 16 vCPUs (AMD EPYC).", "r²SCAN+rVV10 relaxation of the solid metal in our DFT code (2 atoms): 16 s on 8 vCPUs (AMD EPYC)."]}